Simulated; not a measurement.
{"formula": "Y2FeSn2", "space_group": "C2/m", "property": "altermagnetism and spin splitting", "method": {"name": "r²SCAN", "program": "dft", "known_error": "Its classing of a given order agreed with a second analysis for all 137 antiferromagnets in our tests, so it is as sure as the calculated order and structure."}, "notes": ["In the calculated order, spins are opposed in half of the Fe–Fe pairs at 3.64 Å and in all at 4.49 Å. The real crystal's pattern can be another.", "The values leave out spin–orbit coupling.", "The remaining notes are on the crystal's structure and ground state.", "r²SCAN puts the magnetic metals Cr, Fe and Co too low in energy beside many of their compounds, so one that has been made can seem unstable, most of all where that element is among its competing phases.", "r²SCAN can give a metal moments that are too large, or that the real one lacks, and can choose the wrong order."], "caution": "The crystal's structure or ground state is in some doubt; see the notes after the results.", "structure": {"cell": {"a": 11.165, "b": 4.488, "c": 10.927, "beta": 117.89}, "sites": [["Y", "4i", -0.0077, 0, 0.1659], ["Y", "4i", 0.184, 0, 0.6073], ["Fe", "4i", 0.2847, 0, 0.1437], ["Sn", "4i", 0.3453, 0, 0.9297], ["Sn", "4i", 0.4773, 0, 0.624]], "relaxed_in": "r²SCAN", "starting_structure": "a guess, made by putting other elements into a known structure and scaling its cell"}, "values": {"is_altermagnet": false, "largest_spin_moment_within_a_sphere_μB": 2.75}, "ground_state": {"method": "r²SCAN", "program": "dft", "energy_above_hull_meV_per_atom": 117, "magnetic_order": "antiferromagnetic"}, "notes_on_the_results": {"notes": ["It isn't an altermagnet, since a translation takes one spin's atoms to the other's, which makes the two spins' bands the same at every k-point. None of the orders that were searched is one.", "The remaining notes are on the crystal's structure and ground state.", "In its magnetic order, a distortion shifts atoms by up to 0.02 Å, which is averaged out in the structure that is given."]}}